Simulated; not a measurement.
{"formula": "CuWO4", "space_group": "P-1", "property": "relaxed structure and ground state", "method": {"name": "vdW-DF-cx", "program": "VASP 6.6.1", "in_general": "The crystal is relaxed with density functional theory in VASP, a plane-wave PAW code, using vdW-DF-cx, a nonlocal van der Waals functional, with spin. DFT starts from a learned potential's guess (PET-MAD or PET-OMat) where that lies near the starting structure, and from the starting structure too where the guess goes far. A few collinear magnetic orders are tried wherever a moment survives, and the relaxation keeps the starting symmetry unless such an order lowers it. All this is at 0 K, for perfectly ordered crystals, without zero-point energy, spin–orbit coupling or a Hubbard U. VASP gives the energies, forces and stresses, and our own optimiser moves the atoms and the cell, with the stress corrected for the finite cutoff."}, "caution": "Some of these results are doubtful; see the notes after them.", "values": {"volume_Å3_per_atom": 11.08, "density_g_per_cm3": 7.78, "formation_energy_eV_per_atom": -1.658, "band_gap_eV": 0.35, "least_direct_gap_eV": 0.55, "magnetic_order": "antiferromagnetic", "net_spin_moment_μB_per_formula_unit": 0.0, "largest_atomic_spin_moment_μB": 0.55}, "structure": {"cell": {"a": 4.682, "b": 4.882, "c": 5.871, "alpha": 87.7, "beta": 82.89, "gamma": 87.36}, "sites": [["Cu", "2i", 0.0033, 0.25, 0.3417], ["W", "2i", 0.4834, 0.253, 0.828], ["O", "2i", 0.2333, 0.9068, 0.3815], ["O", "2i", 0.2494, 0.4283, 0.6466], ["O", "2i", 0.2804, 0.9446, 0.9111], ["O", "2i", 0.2837, 0.4292, 0.1186]], "relaxed_in": "vdW-DF-cx", "starting_structure": "a measured one from the Crystallography Open Database", "before_relaxation": {"space_group": "P-1", "cell": {"a": 4.71, "b": 4.885, "c": 5.845, "alpha": 88.35, "beta": 82.8, "gamma": 87.49}, "sites": [["Cu", "2i", 0.0065, 0.2445, 0.3392], ["W", "2i", 0.4775, 0.2553, 0.8271], ["O", "2i", 0.2365, 0.9015, 0.3802], ["O", "2i", 0.2527, 0.4255, 0.6433], ["O", "2i", 0.2825, 0.9465, 0.909], ["O", "2i", 0.2845, 0.4271, 0.1222]]}}, "measured": ["Measured at an unlisted temperature: a = 4.710 Å, b = 4.885 Å, c = 5.845 Å, α = 88.35°, β = 82.80° and γ = 87.49° (Schofield et al., Acta Crystallographica B, 1997; COD 2101692). The relaxed volume is 0.2% smaller. In the measured cell, the relaxed fractional coordinates put every atom within 0.04 Å of its measured place."], "notes_on_the_results": {"notes": ["Relaxed CuWO₄: space group P-1, 12 atoms in the primitive cell, 11.08 Å³ per atom, 7.78 g/cm³", "Neighbours: Cu has 6 O (4 at 1.92 to 2.00 and 2 at 2.36 to 2.45 Å) [CuO₆ octahedron, uneven bonds, angles 80 to 100°]. W has 6 O at 1.79 to 2.17 Å [WO₆ octahedron, uneven bonds, angles 74 to 103°]. O1 has 1 W at 1.86 Å and 2 Cu at 1.97 and 2.00 Å. O2 has 1 W at 1.79 Å and 2 Cu at 1.92 and 2.45 Å. O3 has 2 W at 1.83 and 2.17 Å and 1 Cu at 2.36 Å. O4 has 1 Cu at 1.95 Å and 2 W at 1.99 and 2.04 Å. The shortest Cu–Cu distance is 3.01 Å, W–W 3.14 Å and Cu–W 3.44 Å.", "Formation energy: −1.658 eV per atom, from fcc Cu (space group Fm-3m), bcc W (space group Im-3m) and O₂ molecules.", "Magnetism: antiferromagnetic, with no net moment. Spins are opposed in all of the Cu–Cu pairs at 3.01 Å and in all at 3.12 Å. The spins form alternating (010) layers, 2.4 Å apart. The moments within atomic spheres, whose radii are about 0.4 of each atom's shortest bond and so grow with it, are Cu ±0.55, O2 ±0.05, O4 ±0.05 μB.", "This is the lowest state found from 13 collinear starts. On the structure relaxed from parallel spins, rougher runs with fewer k-points give the states these energies in meV per Cu, by the share of Cu–Cu pairs that are opposed: none at 2.97 Å, all at 3.12 Å, all at 4.65 Å and none at 4.68 Å, −30; this order (all at 2.97 Å, all at 3.12 Å, all at 4.65 Å and none at 4.68 Å), −29; all at 2.97 Å, none at 3.12 Å, all at 4.65 Å and none at 4.68 Å, −27; none at 2.97 Å, all at 3.12 Å, none at 4.65 Å and none at 4.68 Å, −19.2; parallel, 0. With each relaxed and with the full k-points, this state lies 32 meV per Cu below parallel spins. The order that is lowest in the list has no final run to set against this one, so the pattern of the opposed spins is in doubt. The list leaves out further states, from −18.7 up. In the list, the state at 0 is a metal.", "Band gap (vdW-DF-cx): 0.35 eV, indirect, from a point near k = (−0.1, 0.46, 0.36) to a point near k = (0.23, 0.14, 0.21). The least direct gap is 0.55 eV, at a point near k = (0.15, 0.12, 0.17). Here k is in the reciprocal axes of the conventional cell."], "on_the_method": {"caveats": ["The order that is lowest in the list has no final run to set against this one, so the pattern of the opposed spins is in doubt."]}}, "run_times": {"this_calculation": ["VASP, vdW-DF-cx single point, 11 runs (12 atoms): from 1.9 min (108 k-points, light settings) to 13 min (360 k-points, spin-polarised) on 16 vCPUs, summing to 42 min.", "VASP, vdW-DF-cx single point, 8 runs (24 atoms, spin-polarised, light settings): from 3.1 min to 10 min (both of those: 54 k-points) on 32 vCPUs, summing to 39 min.", "The learned potential PET-OMat, finite-difference Hessian to precondition DFT's relaxation, 2 runs (12 atoms): 11 s each on 4 vCPUs (AMD EPYC).", "VASP, vdW-DF-cx relaxation, 2 runs (12 atoms, spin-polarised): 8.8 min (72 k-points, 3 steps) and 17 min (160 k-points, 5 steps) on 16 vCPUs.", "VASP, vdW-DF-cx single point with band energies (12 atoms, 160 k-points, bands at 535 k-points, spin-polarised): 10 min on 16 vCPUs (Intel Xeon).", "Together these used 42 vCPU-hours."]}}